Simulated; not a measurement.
{"formula": "CeRhAs", "space_group": "Pnma", "property": "relaxed structure and ground state", "method": {"name": "BLYP", "program": "dft", "in_general": "The crystal is relaxed with density functional theory in a plane-wave PAW code, using BLYP, a GGA functional, with spin. DFT starts from a learned potential's guess (PET-MAD or PET-OMat) where that lies near the starting structure, and from the starting structure too where the guess goes far. A few collinear magnetic orders are tried wherever a moment survives, and the relaxation keeps the starting symmetry unless such an order lowers it. All this is at 0 K, for perfectly ordered crystals, without zero-point energy, spin–orbit coupling, a Hubbard U or long-range dispersion forces."}, "notes": ["Ce's 4f electrons are in the valence. Functionals often place such levels poorly, and we haven't tested BLYP on them."], "values": {"volume_Å3_per_atom": 21.87, "density_g_per_cm3": 8.05, "formation_energy_eV_per_atom": -1.116, "band_gap_eV": 0.0, "magnetic_order": "none"}, "structure": {"cell": {"a": 7.945, "b": 4.565, "c": 7.236}, "sites": [["Ce", "4c", -0.0088, 0.25, 0.2323], ["Rh", "4c", 0.2618, 0.25, 0.5502], ["As", "4c", 0.2803, 0.25, 0.9035]], "relaxed_in": "BLYP", "starting_structure": "a measured one from the Crystallography Open Database", "before_relaxation": {"space_group": "Pnma", "cell": {"a": 7.535, "b": 4.308, "c": 7.365}, "sites": [["Ce", "4c", 0.0018, 0.25, 0.2278], ["Rh", "4c", 0.2212, 0.25, 0.5758], ["As", "4c", 0.2639, 0.25, 0.9125]]}}, "measured": ["Measured at an unlisted temperature: a = 7.535 Å, b = 4.308 Å and c = 7.365 Å (Journal of Alloys and Compounds 313, 5, 2000; COD 1521878). The relaxed volume is 9.8% larger. In the measured cell, the relaxed fractional coordinates put the farthest atom 0.36 Å from its measured place. One As atom's nearest Ce in the measured crystal lies at 3.05 Å, and in the relaxed one those two lie 3.31 Å apart. One Rh atom's 2 nearest Ce in the measured crystal lie at a mean of 3.06 Å, and in the relaxed one the same atoms lie at a mean of 2.94 Å. Either the calculation or the measurement may be at fault, since published coordinates are often much less sure than the cell."], "notes_on_the_results": {"notes": ["Relaxed CeRhAs: space group Pnma, 12 atoms in the primitive cell, 21.87 Å³ per atom, 8.05 g/cm³", "Neighbours: Ce has 6 Rh (1 at 2.74 and 5 at 3.15 to 3.42 Å) and 6 As at 3.12 to 3.31 Å. Rh has 3 As (2 at 2.54 and 1 at 2.56 Å) and 6 Ce (1 at 2.74 and 5 at 3.15 to 3.42 Å). As has 3 Rh (2 at 2.54 and 1 at 2.56 Å) and 6 Ce at 3.12 to 3.31 Å. The shortest Ce–Ce distance is 3.98 Å.", "DFT ends in this structure both from the starting structure and from a learned potential's guess.", "Formation energy: −1.116 eV per atom, from fcc Ce (space group Fm-3m), fcc Rh (space group Fm-3m) and grey As (space group R-3m).", "Magnetism: no moments. No lower state came from starting with parallel or opposed spins.", "Band gap (BLYP): none, or under 0.05 eV, as the valence and conduction bands touch or nearly do. They are at most 0.03 eV apart, and the search goes no further. The density of states at the Fermi level, averaged over about 0.1 eV, is 0.49 per eV per atom."]}, "run_times": {"this_calculation": ["BLYP single point, 10 runs (12 atoms): from 20 s (128 k-points, light settings) to 10 min (128 k-points, spin-polarised, light settings) on 4 vCPUs, summing to 32 min.", "BLYP single point, 2 runs (24 atoms, 64 k-points, spin-polarised, light settings): 60 to 64 s each on 16 vCPUs (AMD EPYC).", "BLYP relaxation (12 atoms, 160 k-points, 12 steps): 43 s on 16 vCPUs (AMD EPYC).", "BLYP relaxation (12 atoms, 60 k-points, 14 steps): 1.8 min on 4 vCPUs (AMD EPYC).", "BLYP single point with band energies (12 atoms, 168 k-points, bands at 175 k-points): 21 s on 16 vCPUs (AMD EPYC).", "Together these used 3.1 vCPU-hours."]}}